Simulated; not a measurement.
{"formula": "C18H9Cl3FeI2", "space_group": "P-1", "property": "Mössbauer parameters", "of": {"nucleus": "57Fe"}, "method": {"name": "r²SCAN+rVV10", "program": "dft", "known_error": "In our tests its isomer shifts missed 37 measured ones by 0.07 mm/s on average, and its splittings were typically a quarter off, but far more in FeSi, FeP and FeSe and where d orbitals are nearly degenerate."}, "notes": ["The parameters are for atoms at rest. Velocities are for the γ ray of 14.41 keV. The splitting has the sign of eQVzz, for the excited level's tabulated quadrupole moment Q of +160 mb (Stone, IAEA, INDC(NDS)-0833, 2021).", "The isomer shift is against α-iron, at room temperature, from the density at the nucleus by a straight line that is fitted to the measured shifts of 37 sites.", "Spin–orbit coupling is left out, which can move the gradients at and beside I. In our tests it moved some heavy elements' by next to nothing, and Bi's in Bi₂Se₃ by over half.", "The remaining notes are on the crystal's structure and ground state.", "In a crystal of molecules, the gap in r²SCAN+rVV10 was typically 35 to 45% narrower than by G₀W₀ in our tests."], "values": {"sites": {"Fe": {"isomer_shift_mm_per_s": 0.4, "quadrupole_splitting_mm_per_s": 1.83, "Vzz_1e21_V_per_m2": 10.9, "asymmetry": 0.21, "Vzz_axis": "at 36° to its shortest bond (to C)"}}}, "structure": {"cell": {"a": 7.33, "b": 10.158, "c": 13.622, "alpha": 69.16, "beta": 74.84, "gamma": 72.03}, "sites": [["Fe", "2i", 0.0549, 0.2254, 0.2573], ["C", "2i", 0.0293, 0.5876, 0.8584], ["C", "2i", 0.0815, 0.5648, 0.7565], ["C", "2i", 0.1193, 0.6957, 0.8553], ["C", "2i", 0.1474, 0.0101, 0.3304], ["C", "2i", 0.168, 0.0932, 0.3902], ["C", "2i", 0.2085, 0.658, 0.6897], ["C", "2i", 0.2281, 0.7408, 0.7515], ["C", "2i", 0.2604, 0.0511, 0.2267], ["C", "2i", 0.2921, 0.1863, 0.3236], ["C", "2i", 0.291, 0.6714, 0.5824], ["C", "2i", 0.3228, 0.1982, 0.7732], ["C", "2i", 0.35, 0.16, 0.2224], ["C", "2i", 0.3671, 0.682, 0.4903], ["C", "2i", 0.3878, 0.6466, 0.3186], ["C", "2i", 0.3892, 0.2529, 0.8348], ["C", "2i", 0.4014, 0.2228, 0.6653], ["C", "2i", 0.4516, 0.7001, 0.3828], ["C", "2i", 0.4672, 0.6681, 0.211], ["H", "2i", 0.0666, 0.4648, 0.0743], ["H", "2i", 0.0346, 0.4919, 0.7324], ["H", "2i", 0.0595, 0.9319, 0.357], ["H", "2i", 0.0937, 0.0918, 0.4701], ["H", "2i", 0.1048, 0.7378, 0.9203], ["H", "2i", 0.2751, 0.0074, 0.1626], ["H", "2i", 0.3095, 0.8233, 0.7223], ["H", "2i", 0.3311, 0.2656, 0.3449], ["H", "2i", 0.4418, 0.215, 0.1539], ["I", "2i", 0.1139, 0.0766, 0.8435], ["I", "2i", 0.3806, 0.5792, 0.1192], ["Cl", "2i", 0.2064, 0.555, 0.3783], ["Cl", "2i", 0.2936, 0.2229, 0.968], ["Cl", "2i", 0.3289, 0.1551, 0.5868]], "relaxed_in": "r²SCAN+rVV10", "starting_structure": "a measured one from the Crystallography Open Database"}, "ground_state": {"method": "r²SCAN+rVV10", "program": "dft", "energy_above_hull_meV_per_atom": 361, "magnetic_order": "none"}, "notes_on_the_results": {"notes": ["By Löwdin's projections, Fe's d orbitals hold 6.88 electrons, and dxy + dx²−y² − (dxz + dyz)/2 − dz² is +0.60, with z along the axis of Vzz. These counts move charge from anions to cations, so they compare only between sites with like neighbours, and to about 0.03 electron. A positive imbalance makes Vzz more positive, but uneven p orbitals, which aren't counted, often outweigh it."]}, "run_times": {"this_property": ["r²SCAN+rVV10 single point with electric field gradients (66 atoms, 60 k-points): 82 s on 16 vCPUs (Intel Xeon).", "r²SCAN+rVV10 single point (66 atoms, 60 k-points): 2.1 min on 16 vCPUs (Intel Xeon).", "Together these used 55 vCPU-minutes."]}}